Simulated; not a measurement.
{"formula": "Cu3Al", "space_group": "R-3m", "property": "relaxed structure and formation energy", "method": {"name": "r²SCAN", "program": "dft", "known_error": "On alloys and other crystals with few anions or none in our tests, it missed measured formation enthalpies by 0.05 eV per atom and volumes by 1.5% on average. Its competing phases and elements may have used any of our builds. Put on one zero, their energies agreed within 0.13 meV per atom in nine of ten, but about one magnetic run in fifty ended in another state."}, "notes": ["A learned potential took the relaxation's first steps, and DFT finished it. No distortion of lower symmetry was looked for, except any that an order of spins or orbitals brings, so the crystal may be unstable against one.", "The hull is built from a list of measured and predicted phases of these elements, in the same method. Most of those were relaxed by a learned potential and then loosely by DFT, which in a few left the potential's cell as it was.", "In our tests the cohesive energies of 22 transition metals missed by 0.4 eV per atom on average, and a compound carries its elements' errors in proportion.", "The states at the Fermi level are averaged over about 0.1 eV.", "The formation energy is relative to fcc Cu and fcc Al."], "values": {"formation_energy_eV_per_atom": -0.108, "energy_above_hull_meV_per_atom": 91, "cohesive_energy_eV_per_atom": 3.93, "band_gap_eV": 0.0, "states_at_fermi_level_per_eV_per_atom": 0.27, "unenhanced_sommerfeld_coefficient_mJ_per_K2_per_mol_of_atoms": 0.64, "density_g_per_cm3": 7.4, "volume_Å3_per_atom": 12.21, "magnetic_order": "none", "dimensions_of_bonding": 3, "is_polar": false, "nearest_neighbours_Å": {"Cu–Al": 2.5, "Cu–Cu": 2.5}, "neighbours": {"Cu": "10 Cu (4 at 2.50, 2 at 2.56 and 4 at 2.90 Å) and 4 Al (2 at 2.50 and 2 at 2.90 Å)", "Al": "12 Cu (6 at 2.50 and 6 at 2.90 Å) and 2 Al at 2.56 Å"}, "lowest_mixture_of_other_formulas": [{"formula": "Cu10Al3", "space_group": "P6_3/m", "share_of_atoms": 0.75, "formation_energy_eV_per_atom": -0.188, "structure_is_by_analogy": true}, {"formula": "Cu9Al4", "space_group": "P-43m", "share_of_atoms": 0.25, "formation_energy_eV_per_atom": -0.23, "structure_is_from": "the Materials Project"}], "energy_above_that_mixture_meV_per_atom": 90}, "measured": ["Measured on Cu3Al (phase not stated): formation enthalpy -16.8 kcal/mol (298 K)."], "structure": {"cell": {"a": 8.124, "c": 2.564}, "sites": [["Cu", "9d", 0.5, 0, 0.5], ["Al", "3b", 0, 0, 0.5]], "relaxed_in": "r²SCAN", "before_relaxation": {"source": "a calculated one from the Alexandria database", "space_group": "R-3m", "cell": {"a": 8.231, "c": 2.588}, "sites": [["Cu", "9d", 0.5, 0, 0.5], ["Al", "3b", 0, 0, 0.5]]}}, "notes_on_the_results": {"notes": ["The crystal lies 91 meV per atom above another structure of this formula, one from the Materials Project in space group Pmmn. That structure has a formation energy of −0.199 eV per atom and 12.0 Å³ per atom, and is listed with 8 atoms in its primitive cell. On its own mesh of k-points, that structure's gap is zero in r²SCAN. The Materials Project or the COD lists a sample in that space group.", "No lower state came from starting with parallel spins."]}, "run_times": {"relaxation_and_ground_state": ["The learned potential PET-MAD, first guess at the structure, which DFT may not use (4 atoms): 13 s on 4 vCPUs (AMD EPYC).", "r²SCAN single point, 4 runs (4 atoms): from 5 s (686 k-points, light settings) to 9 s (686 k-points, spin-polarised, light settings) on 4 vCPUs (AMD EPYC), summing to 27 s.", "r²SCAN relaxation (4 atoms, 896 k-points, 5 steps): 9 s on 4 vCPUs (AMD EPYC).", "r²SCAN relaxation (4 atoms, 4,394 k-points, 7 steps): 12 s on 16 vCPUs (AMD EPYC).", "r²SCAN single point with band energies (4 atoms, 1,024 k-points, bands at 476 k-points): 10 s on 4 vCPUs (AMD EPYC).", "Together these used 7.1 vCPU-minutes."]}}